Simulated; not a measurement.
{"formula": "Na2NiHfO4", "space_group": "P2/m", "property": "relaxed structure and formation energy", "method": {"name": "r²SCAN+U (U = 2.4 eV on Ni)", "program": "dft", "known_error": "On oxides and halides with a U in our tests, it missed measured formation enthalpies by 0.03 eV per atom and volumes by 1% on average. Its competing phases and elements may have used any of our builds. Put on one zero, their energies agreed within 0.13 meV per atom in nine of ten, but about one magnetic run in fifty ended in another state."}, "notes": ["A learned potential took the relaxation's first steps, and DFT finished it. No distortion of lower symmetry was looked for, except any that an order of spins or orbitals brings, so the crystal may be unstable against one.", "The values with spin–orbit coupling rest on a further run, with no atom moved and the spins started along c. All the others leave it out.", "The hull is built from a list of measured and predicted phases of these elements, in the same method. Most of those were relaxed by a learned potential and then loosely by DFT, which in a few left the potential's cell as it was.", "The energies of the metals with a U, and of O₂, F₂ and Cl₂, each have a shift that is fitted to measured formation enthalpies.", "A label such as Na1 counts that element's sites, in the structure's order.", "The formation energy is relative to bcc Na, Ni's fitted energy, hcp Hf and O₂'s fitted energy.", "Our list of phases has no other structure of this formula, so none was compared.", "Its gap is called direct or indirect in the zone of the magnetic cell, which is twice as large as the crystal's primitive cell and folds its bands.", "In our tests on oxides of divalent Mn or Ni, the gap in r²SCAN with a U was mostly too narrow, by up to 1.8 eV.", "r²SCAN+U can choose the wrong magnetic order, or give one to a crystal that really has none."], "values": {"formation_energy_eV_per_atom": -2.46, "energy_above_hull_meV_per_atom": 40, "band_gap_eV": 3.73, "gap_is_direct": false, "least_direct_gap_eV": 3.75, "density_g_per_cm3": 6.36, "volume_Å3_per_atom": 11.34, "magnetic_order": "antiferromagnetic", "kind_of_order_is_decided_in_this_method": true, "net_moment_μB_per_formula_unit": 0.0, "formation_energy_with_spin_orbit_eV_per_atom": -2.458, "band_gap_with_spin_orbit_eV": 3.73, "dimensions_of_bonding": 3, "is_polar": false, "nearest_neighbours_Å": {"Hf–O": 2.07, "Ni–O": 2.13, "Na–O": 2.33}, "neighbours": {"Na1": "6 O (4 at 2.41 and 2 at 2.42 Å) [NaO₆ octahedron, angles 82 to 98°]", "Na2": "6 O (2 at 2.33 and 4 at 2.40 Å) [NaO₆ octahedron, angles 79 to 101°]", "Ni": "6 O (4 at 2.13 and 2 at 2.17 Å) [NiO₆ octahedron, angles 85 to 95°]", "Hf": "6 O (2 at 2.07 and 4 at 2.11 Å) [HfO₆ octahedron, angles 83 to 97°]", "O1": "1 Hf at 2.07 Å, 2 Ni at 2.13 Å and 3 Na (2 at 2.40 and 1 at 2.42 Å)", "O2": "2 Hf at 2.11 Å, 1 Ni at 2.17 Å and 3 Na (1 at 2.33 and 2 at 2.41 Å)"}, "shortest_distances_of_other_pairs_Å": {"Na–Na": 3.09, "Ni–Hf": 3.09, "Ni–Ni": 3.15, "Hf–Hf": 3.15, "Na–Ni": 3.22, "Na–Hf": 3.22}, "lowest_mixture_of_other_formulas": [{"formula": "Na2HfO3", "space_group": "C2/c", "share_of_atoms": 0.75, "formation_energy_eV_per_atom": -2.922, "structure_is_by_analogy": true}, {"formula": "NiO", "space_group": "Fm-3m", "share_of_atoms": 0.25, "formation_energy_eV_per_atom": -1.234, "structure_is_from": "the Materials Project"}], "energy_above_that_mixture_meV_per_atom": 40}, "structure": {"cell": {"a": 5.322, "b": 3.15, "c": 5.709, "beta": 108.62}, "sites": [["Na", "1a", 0, 0, 0], ["Na", "1e", 0.5, 0.5, 0], ["Ni", "1f", 0, 0.5, 0.5], ["Hf", "1g", 0.5, 0, 0.5], ["O", "2m", 0.2408, 0, 0.7046], ["O", "2n", 0.2744, 0.5, 0.2889]], "relaxed_in": "r²SCAN+U (U = 2.4 eV on Ni)", "before_relaxation": {"source": "a calculated one from the Alexandria database", "space_group": "P2/m", "cell": {"a": 5.379, "b": 3.17, "c": 5.777, "beta": 108.58}, "sites": [["Na", "1a", 0, 0, 0], ["Na", "1e", 0.5, 0.5, 0], ["Ni", "1f", 0, 0.5, 0.5], ["Hf", "1g", 0.5, 0, 0.5], ["O", "2m", 0.2418, 0, 0.7026], ["O", "2n", 0.2765, 0.5, 0.2908]]}}, "notes_on_the_results": {"notes": ["Through its 6 O, Na1 shares edges with 6 Na, 4 Ni and 2 Hf, and corners with 6 Hf. Through its 6 O, Na2 shares edges with 6 Na, 2 Ni and 4 Hf, and corners with 6 Ni. Through its 6 O, Ni shares edges with 6 Na, 2 Ni and 4 Hf, and corners with 6 Na. Through its 6 O, Hf shares edges with 6 Na, 4 Ni and 2 Hf, and corners with 6 Na.", "Occupations of the d shells' natural orbitals, out of 1 for each spin, with U = 2.4 eV on Ni: Ni, majority 1.00 × 4, 0.99 and minority 1.00, 0.99 × 2, 0.16, 0.14."]}, "run_times": {"relaxation_and_ground_state": ["The learned potential PET-OMat, first guess at the structure, which DFT may not use (8 atoms): 7 s on 4 vCPUs (AMD EPYC).", "r²SCAN+U single point, 15 runs: from 4 s (8 atoms, 60 k-points, light settings) to 21 s (16 atoms, 30 k-points, spin-polarised, light settings) on 4 vCPUs (Intel Xeon), summing to 2.8 min.", "r²SCAN+U single point, 4 runs (spin-polarised): from 9 s (8 atoms, 420 k-points) to 25 s (16 atoms, 210 k-points) on 16 vCPUs (Intel Xeon), summing to 59 s.", "r²SCAN+U relaxation (8 atoms, 96 k-points, spin-polarised, 5 steps): 26 s on 4 vCPUs (Intel Xeon).", "r²SCAN+U single point with band energies, 2 runs (16 atoms, 210 k-points, spin-polarised): 23 s (bands at 40 k-points) and 53 s (bands at 122 k-points) on 16 vCPUs (Intel Xeon).", "r²SCAN+U single point with band energies (16 atoms, 40 k-points, bands at 14 k-points, spin-polarised): 24 s on 4 vCPUs (Intel Xeon).", "r²SCAN+U+SOC single point with band energies (16 atoms, 40 k-points, bands at 14 k-points): 23 s on 16 vCPUs (Intel Xeon).", "Together these used 57 vCPU-minutes."]}}